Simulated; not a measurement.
{"formula": "CsPrZnTe3", "space_group": "Cmcm", "property": "large polarons", "method": {"name": "r²SCAN+rVV10, by Fröhlich's model and Feynman's solution of it, from the band masses, the Born charges and the vibrations at Γ, with the response to a field in r²SCAN", "program": "our DFT code", "known_error": "In our tests on six simple semiconductors and halides, the electrons' coupling lay within 20% of the value that follows from measurements in five (listed by Devreese, arXiv:cond-mat/0004497) and was half of it in CuCl (whose measured phonon we took from memory), and holes, edges of d or f bands and compounds of Pb, Bi or Po weren't tested; none of those tests used our PAW files with 4f in the core."}, "notes": ["Spin–orbit coupling is left out. Where an edge is made of the levels of Te, other than s levels, it can change that carrier's mass severalfold, and the other values change with the mass.", "With 4f held in the core, the band edges are those of the other electrons, and the real crystal may have a 4f level between them.", "Masses are in electron masses, at the polar phonons' energy from each band edge, and α is the Fröhlich coupling. The model leaves out short-range forces, which can trap a carrier whatever its α.", "Here k is in the reciprocal vectors of the cell that is given.", "The remaining notes are on the crystal's structure and ground state.", "Pr is calculated as trivalent, with its 4f electrons held in the core, so their moment and levels are left out. Its PAW file is pslibrary's, regenerated with an added f projector that was set by agreement with VASP.", "The gap in r²SCAN+rVV10 is typically 20 to 30% too narrow, by our tests.", "With spin–orbit coupling a gap in r²SCAN+rVV10 is usually too narrow, so it needn't be nearer the real one than the gap without.", "The ground state's values with spin–orbit coupling are our DFT code's without it, plus the changes that VASP finds in r²SCAN, since our DFT code can't add it with our PAW files that hold 4f electrons in the core."], "caution": "Some of these results are doubtful; see the notes after them.", "values": {"electron_frohlich_coupling": null, "electron_polaron_binding_meV": null, "electron_polaron_mass_m_e": null, "hole_frohlich_coupling": 1.78, "hole_polaron_binding_meV": 30, "hole_polaron_mass_m_e": 0.68, "mean_longitudinal_polar_phonon_meV": 17}, "structure": {"cell": {"a": 4.498, "b": 16.671, "c": 12.006}, "sites": [["Cs", "4c", 0, 0.2576, 0.25], ["Pr", "4a", 0, 0, 0], ["Zn", "4c", 0, 0.5409, 0.25], ["Te", "4c", 0, 0.9417, 0.25], ["Te", "8f", 0, 0.3729, 0.565]], "relaxed_in": "r²SCAN+rVV10", "starting_structure": "a measured one from the Crystallography Open Database"}, "ground_state": {"method": "r²SCAN+rVV10", "program": "our DFT code", "energy_above_hull_meV_per_atom": 0, "magnetic_order_without_4f_moments": "none"}, "notes_on_the_results": {"notes": ["ε∞ is 6.14 and ε₀ is 12.2, and 1/ε∞ − 1/ε₀, as a mean over directions, is 0.0791. The longitudinal polar modes that screen most lie between 9 and 23 meV.", "Electrons, at the zone-boundary point k = (0, 1, 0): the conductivity mass is 0.50, and α uses ⟨√m⟩² = 0.62. Summed over the polar modes, α is 1.82, and with a mean phonon of 17 meV the length √(ħ/2mω) is 19.2 Å. The polaron is bound by 30.8 meV, and its mass is 0.78. With the band's anisotropy, the coupling is taken to add to the polaron's mass as α = 2.27 would in a round band. By direction and band, the masses run from about 0.23 to 1.3 or more, so one mass stands for them only roughly. None of these numbers for the electrons counts as a value, since in r²SCAN+rVV10 another valley at Γ, or a flat stretch of the band, lies within 0.05 eV of their edge, and the model leaves that out.", "Holes, at Γ: the conductivity mass is 0.41, and α uses ⟨√m⟩² = 0.60. Summed over the polar modes, α is 1.78, and with a mean phonon of 16 meV the length √(ħ/2mω) is 19.7 Å. The polaron is bound by 30.0 meV, and its mass is 0.68. With the band's anisotropy, the coupling is taken to add to the polaron's mass as α = 2.58 would in a round band. By direction and band, the masses run from about 0.16 to 1.7 or more, so one mass stands for them only roughly.", "The remaining notes are on the crystal's structure and ground state.", "The ground state's band edges weren't searched for again with spin–orbit coupling, so its gap with that may be too wide."]}, "run_times": {"this_property": ["Our DFT code, r²SCAN+rVV10 finite-difference Γ-point phonons with their ground state (12 atoms, 48 k-points): 8.2 min on 16 vCPUs (AMD EPYC).", "Our DFT code, r²SCAN DFPT permittivity and Born charges with their ground state (12 atoms, 48 k-points, 256-point k-mesh for the field's response in a reduced basis): 5.6 min on 16 vCPUs (AMD EPYC).", "Our DFT code, r²SCAN+rVV10 single point with band energies, 2 runs (12 atoms, 24 k-points, bands at 56 k-points): 11 to 13 s each on 16 vCPUs (AMD EPYC).", "Our DFT code, r²SCAN+rVV10 single point with band energies, 2 runs (12 atoms, 24 k-points, bands at 4 k-points): 15 to 17 s each on 4 vCPUs (AMD EPYC).", "Together these used 3.8 vCPU-hours."]}}